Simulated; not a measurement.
{"formula": "Cs4MgCl6", "space_group": "R-3c", "property": "effective masses", "method": {"name": "r²SCAN+rVV10 without spin–orbit coupling or phonons, as the bare bands' conductivity masses, averaged over each edge's carriers at 300 K", "program": "The DFT code and BoltzTraP2 26.3.1", "known_error": "We have no test on bands as narrow as its holes', whose masses depend strongly on the functional, and whose real carriers often hop as small polarons, while in our tests the electrons' masses of 12 semiconductors were 8% off HSE06's."}, "notes": ["A carrier's mass is the harmonic mean over directions.", "The distance to the next band is the least at one k-point, among the states within 0.1 eV of the edge.", "Spin–orbit coupling splits a degenerate valence top, and can make the holes' density-of-states mass lighter.", "The remaining notes are on the crystal's structure and ground state.", "The gap of a halide in r²SCAN+rVV10 is typically 25 to 35% too narrow, by our tests."], "values": {"electron_mass_mₑ": 0.48, "electron_masses_by_direction_mₑ": {"in the ab plane": 0.49, "along c": 0.46}, "electron_density_of_states_mass_mₑ": 0.47, "effective_density_of_conduction_states_at_300_K_per_cm3": 8.1e+18, "conduction_bottom_at": "Γ", "distance_to_the_next_conduction_band_eV": 0.53, "hole_mass_mₑ": 18, "hole_masses_by_direction_mₑ": {"in the ab plane": 17, "along c": 21}, "hole_density_of_states_mass_mₑ": 22, "effective_density_of_valence_states_at_300_K_per_cm3": 2.6e+21, "valence_top_at": "Γ", "distance_to_the_next_valence_band_eV": 0.0}, "structure": {"cell": {"a": 12.649, "c": 16.354}, "sites": [["Cs", "6a", 0, 0, 0.25], ["Cs", "18e", 0.3615, 0, 0.25], ["Mg", "6b", 0, 0, 0], ["Cl", "36f", 0.018, 0.1735, 0.4099]], "relaxed_in": "r²SCAN+rVV10", "starting_structure": "a calculated one from the Alexandria database"}, "ground_state": {"method": "r²SCAN+rVV10", "program": "dft", "energy_above_hull_meV_per_atom": 21, "magnetic_order": "none"}, "notes_on_the_results": {"notes": ["Two bands meet at the valence top, to within 5 meV."]}, "run_times": {"this_property": ["r²SCAN+rVV10 single point with band energies, 5 runs (22 atoms, 3×3×3 k-mesh): from 17 s (bands at 16 k-points) to 48 s (bands at 320 k-points) on 16 vCPUs, summing to 2.4 min.", "r²SCAN+rVV10 single point with band energies (22 atoms, 3×3×3 k-mesh, bands at 1 k-point): 17 s on 4 vCPUs (AMD EPYC).", "BoltzTraP2, band interpolation and Boltzmann transport (22 atoms, 17 bands, 178 irreducible k-points): 4 s on 4 vCPUs (Intel Xeon).", "Together these used 40 vCPU-minutes."]}}